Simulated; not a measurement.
{"formula": "Cs2PtPo2", "space_group": "Immm", "property": "electric field gradients and quadrupole couplings", "method": {"name": "r²SCAN+rVV10", "program": "dft", "known_error": "In our tests on 74 crystals, 83 quadrupole couplings of various elements lay typically 10% from the measured ones, and within 25% four times in five, though small ones can be far off."}, "notes": ["The gradients are for atoms at rest. Vzz is the tensor's principal value of largest size. A coupling is the size of eQVzz/h, for the isotope's tabulated quadrupole moment Q (Stone, IAEA, INDC(NDS)-0833, 2021).", "Spin–orbit coupling is left out, which can move the gradients at and beside Pt and Po. In our tests it moved some heavy elements' by next to nothing, and Bi's in Bi₂Se₃ by over half.", "We haven't compared a gradient at Po with measurement, so the known error doesn't cover it.", "The remaining notes are on the crystal's structure and ground state.", "Nearly all the compounds of Po from which the hull is built are copies of like elements' compounds, so a missing competing phase is likelier than usual.", "Without spin–orbit coupling, the gap in r²SCAN+rVV10 of a compound of Pb, Bi or Po can be far wider than the real one, as it is in PbTe and Bi₂Te₃.", "With spin–orbit coupling a gap in r²SCAN+rVV10 is usually too narrow, so it needn't be nearer the real one than the gap without."], "caution": "Some of these results are doubtful; see the notes after them.", "values": {"sites": {"Cs": {"Vzz_1e21_V_per_m2": 7.47, "asymmetry": 0.83, "Vzz_axis": "along a", "isotope": "133Cs", "quadrupole_coupling_size_MHz": 0.619, "highest_NQR_line_MHz": 0.123}, "Pt": {"Vzz_1e21_V_per_m2": null}, "Po": {"Vzz_1e21_V_per_m2": -77.1, "asymmetry": 0.18}}}, "structure": {"cell": {"a": 4.123, "b": 8.446, "c": 11.445}, "sites": [["Cs", "4i", 0, 0, 0.294], ["Pt", "2b", 0, 0.5, 0.5], ["Po", "4g", 0, 0.2146, 0]], "relaxed_in": "r²SCAN+rVV10", "starting_structure": "a calculated one, made by putting other elements into a structure from the Materials Project or the Crystallography Open Database, with its cell estimated from like compounds, by learned potentials and a fit to DFT's volumes"}, "ground_state": {"method": "r²SCAN+rVV10", "program": "dft", "energy_above_hull_meV_per_atom": 0, "magnetic_order": "none"}, "notes_on_the_results": {"notes": ["In 10²¹ V/m², Vzz comes out as −5.53 (asymmetry 0.69) at Pt. That isn't given as a value, since it's what is left of large parts that cancel, on which our codes have disagreed.", "Where the asymmetry is near 1, Vzz's sign and axis say little."]}, "run_times": {"this_property": ["r²SCAN+rVV10 single point with electric field gradients (5 atoms, 288 k-points): 18 s on 4 vCPUs (Intel Xeon)."]}}